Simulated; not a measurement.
{"formula": "K2AgEuCl6", "space_group": "R-3m", "property": "band gap", "method": {"name": "HSE06, without phonons or spin–orbit coupling", "program": "dft", "known_error": "We have no test on trivalent europium, whose empty 4f level may set the gap, and in our tests on three chalcogenides of divalent europium, whose gaps start from 4f levels, HSE06 was 1 to 1.5 eV narrower than the measured gap."}, "notes": ["HSE06 with spin–orbit coupling isn't set up here for magnets.", "Spin–orbit coupling, which is left out, splits a partly filled f shell, and may change this gap markedly.", "Coordinates of k are in the reciprocal axes of the conventional cell.", "The remaining notes are on the crystal's structure and ground state.", "r²SCAN can make the volume of a compound of divalent Eu 5% too small. It also binds trivalent Eu too weakly, by about 0.6 eV for each Eu atom beyond its usual error, in our test against measurement."], "caution": "The crystal's structure or ground state is in some doubt; see the notes after the results.", "structure": {"cell": {"a": 7.525, "c": 18.257}, "sites": [["K", "6c", 0, 0, 0.2313], ["Ag", "3a", 0, 0, 0], ["Eu", "3b", 0, 0, 0.5], ["Cl", "18h", 0.1618, 0.8382, 0.0859]], "relaxed_in": "r²SCAN+rVV10", "starting_structure": "a calculated one from the Materials Project"}, "values": {"band_gap_eV": 1.12, "gap_type": "direct", "valence_top_at": "zone-boundary point k = (0, 0, 1.5)", "conduction_bottom_at": "zone-boundary point k = (0, 0, 1.5)", "least_direct_gap_eV": 1.12, "band_gap_with_spin_orbit_eV": null}, "ground_state": {"method": "r²SCAN+rVV10", "program": "dft", "energy_above_hull_meV_per_atom": 83, "band_gap_eV": 0.0, "magnetic_order": "ferromagnetic", "kind_of_order_is_decided_in_this_method": false}, "notes_on_the_results": {"notes": ["Both edges belong to the majority spin.", "The structure was relaxed as a metal's, since r²SCAN+rVV10 leaves it no gap.", "The remaining notes are on the crystal's structure and ground state.", "The crystal's relaxation began in space group Fm-3m with 10 atoms in the primitive cell, and didn't keep that symmetry.", "Its Eu has a moment of about 6 μB, which marks it as trivalent, or nearly so. The real trivalent ion has no moment in its ground state, since its orbital moment, which is left out here, cancels its spin. r²SCAN+rVV10 also puts its one empty majority-spin 4f level at or just above the Fermi level, which closes any real gap or makes it far too narrow.", "The magnetic order is undecided, since the lowest states are too close to rank with confidence.", "r²SCAN puts europium's filled 4f states too high, which often closes a gap, and then makes its magnetic order unreliable. In that functional the crystal's electrons nearly fill whole bands, so the real one may well be a semiconductor.", "r²SCAN+rVV10 can choose the wrong magnetic order in a metal."]}, "run_times": {"this_property": ["HSE06 single point with band energies (10 atoms, 4×4×4 k-mesh, bands at 3 k-points, spin-polarised): 69 s on 16 vCPUs (Intel Xeon)."]}}